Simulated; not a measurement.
{"property": "hyperfine couplings of a paramagnetic defect, as ESR and ENDOR would see them", "host": "α-quartz SiO₂", "formula": "SiO2", "defect": "S on a site of O next to an interstitial F", "symbol": "S_O–F_i", "charge": 0, "spin_S": "1/2", "method": "Every coupling is calculated by DFT, and not measured, in the plane-wave PAW program VASP 6.6.1 (a patched build), with the tensors as in Szász, Hornos, Marsman and Gali (Phys. Rev. B 88, 075202). Each is under its method's name: the screened hybrid HSE06; DD-PBE0, an unscreened hybrid with a share of 1/ε∞ = 0.417 of exact exchange (with ε∞ from r²SCAN in our DFT code); the meta-GGA r²SCAN; or the GGA PBEsol. With less exact exchange a trapped carrier tends to spread further. The cell has 144 sites, on r²SCAN's lattice from our DFT code, with the Γ point alone, a cutoff of 400 eV and the PAW files F, O, S_GW and Si_GW. The starting structure and the spin came from an earlier search over sites, shapes and spins, in r²SCAN and HSE06 in our DFT code. HSE06 relaxed it at that spin, aiming at forces under 0.05 eV/Å. Each method was then made self-consistent at that one structure and spin, from HSE06's orbitals. The contact term includes VASP's perturbative term for the core's polarisation at F and O, which VASP finds with a GGA's potential in every method. It leaves out the frozen core's polarisation at S and Si. The calculation is scalar-relativistic, with no spin–orbit coupling, and so has no g shift and no orbital term. It has no vibrations either. Nuclear spins, moments and abundances are from EasySpin's table, after Stone (IAEA INDC(NDS)-0658 and 0650).", "lab_check": "For nuclei other than transition-metal guests' own, the method passed its check against 73 measured couplings of 45 centres: HSE06's median error in a coupling's size was 7%, with 65 within 30%. DD-PBE0's was 7%, r²SCAN's 10% and PBEsol's 19%. HSE06's median error in 16 measured quadrupole couplings' sizes was 8%, and 58 of 71 centres had the point group of their source's model. Signs weren't checked, and many of the measured values were read from abstracts or from others' tables. Another 8 measured centres have no finished calculation.", "known_error": "In tests in HSE06 on a few centres, the largest coupling of the atom with the most spin changed by up to 7% in a cell twice as large (5 centres, in SiC, AlN, Si₃N₄ and HfO₂), by up to 3% with a higher cutoff and finer grids (9 centres), and by under 1% when relaxed further (10). In the first two of those tests, weaker couplings changed by up to 11% and 6%. All of those were at the Γ point. For five more centres in smaller cells of InGaZnO₄, In₂O₃ and ZnO, three of them at a mean-value point, the higher cutoff and finer grids changed none by over 4%. In narrower gaps the spin reaches further, and the errors are larger: for Se⁺ in Si, in PBEsol, 512 sites on a mesh changed the nearest Si's coupling by about 20%, and a weaker one by over a factor of two. Each PAW file was tested on a few small radicals or free ions, against all-electron X2C in PySCF in the same functional, with the coupling's operator by our own code. Each isotope below has VASP's error in a for the worst test with s-like spin, and for the worst with pure p or d spin, whose a comes from polarisation alone, where there was such a test. Those errors are percentages of the all-electron HSE06 value, and a positive one lies on the side away from zero. With p or d spin, much of r²SCAN's and PBEsol's difference from HSE06 in a is this error in the core's treatment, so b and the atoms' spins compare the functionals more fairly. The field gradients weren't tested in that way. Quadrupole couplings of B, Zn, Ga, Ge and In may be somewhat off. Searching 61 defects again, with three times the random moves, found a lower state at 7 of their 183 stable charges (4%).", "definitions": "Couplings are for H = S·A·I, with the state's whole spin S, and include the sign of the isotope's magnetic moment. The isotropic part a is the contact term. The axial part b is half of the dipolar principal value of largest size, so an axial tensor has a + 2b along its axis and a − b across it. At g = 2, 28.0 MHz splits a line by 1 mT. Vzz is the electric field gradient's principal value of largest size, and η is |Vxx − Vyy|/|Vzz|. In the methods other than HSE06, b and Vzz are from the principal values whose axes lie nearest to HSE06's. An atom's spin is the net spin, in electrons, of all the space that is nearer to it than to any other atom, so a vacancy's is shared among its neighbours. The parts by angular momentum are those within its PAW sphere, which misses much of a diffuse orbital and can take in some of a neighbour's. Places are in Å from the defect's middle. They and the axes are in the Cartesian frame of the primitive cell below. A small v is a vacancy.", "structure_in_HSE06": {"in_words": "One S lies 0.68 Å from a 2-fold site of O, with 2 Si at 2.09 to 2.65 Å and 1 O at 2.65 Å. One F lies between the sites, with 1 Si at 1.60 Å. Those two atoms are 4.23 Å apart.", "atoms_as_element_x_y_z_spin": ["S 1.67 -0.96 -0.88 0.83", "F -1.67 0.96 0.88 0.00", "Si -0.52 0.23 0.04 0.00", "Si 2.77 0.19 -2.23 0.01"]}, "spin_on_all_atoms_by_element": {"HSE06": {"F": 0.0, "O": 0.16, "S": 0.83, "Si": 0.01}, "DD-PBE0": {"F": 0.0, "O": 0.14, "S": 0.85, "Si": 0.01}, "r²SCAN": {"F": 0.0, "O": 0.18, "S": 0.81, "Si": 0.01}, "PBEsol": {"F": 0.0, "O": 0.21, "S": 0.77, "Si": 0.01}}, "isotopes": {"³³S": {"I": "3/2", "γ/2π_MHz/T": 3.272, "Q_barn": -0.0678, "natural_abundance_percent": 0.76, "tests_on_radicals": {"with s-like spin": {"all_electron_a_in_HSE06_MHz": 230, "VASP's_error_percent": {"HSE06": 1, "r²SCAN": -3, "PBEsol": 3}}, "with pure p spin": {"all_electron_a_in_HSE06_MHz": 34.3, "VASP's_error_percent": {"HSE06": -1, "r²SCAN": -18, "PBEsol": 18}}, "VASP's_error_in_b_in_HSE06_percent": 0}}, "¹⁹F": {"I": "1/2", "γ/2π_MHz/T": 40.078, "natural_abundance_percent": 100.0, "tests_on_radicals": {"with s-like spin": {"all_electron_a_in_HSE06_MHz": 999, "VASP's_error_percent": {"HSE06": -1, "r²SCAN": 7, "PBEsol": 0}}, "with pure p spin": {"all_electron_a_in_HSE06_MHz": 153, "VASP's_error_percent": {"HSE06": 32, "r²SCAN": 205, "PBEsol": 59}}, "VASP's_error_in_b_in_HSE06_percent": 1}}, "¹⁷O": {"I": "5/2", "γ/2π_MHz/T": -5.774, "Q_barn": -0.0256, "natural_abundance_percent": 0.038, "tests_on_radicals": {"with s-like spin": {"all_electron_a_in_HSE06_MHz": -275, "VASP's_error_percent": {"HSE06": 3, "r²SCAN": 15, "PBEsol": 6}}, "with pure p spin": {"all_electron_a_in_HSE06_MHz": -58.8, "VASP's_error_percent": {"HSE06": 5, "r²SCAN": 69, "PBEsol": 19}}, "VASP's_error_in_b_in_HSE06_percent": 2}}, "²⁹Si": {"I": "1/2", "γ/2π_MHz/T": -8.465, "natural_abundance_percent": 4.6832, "tests_on_radicals": {"with s-like spin": {"all_electron_a_in_HSE06_MHz": -416, "VASP's_error_percent": {"HSE06": 1, "r²SCAN": -5, "PBEsol": 2}}, "with pure p spin": {"all_electron_a_in_HSE06_MHz": -145, "VASP's_error_percent": {"HSE06": 3, "r²SCAN": -15, "PBEsol": 8}}, "VASP's_error_in_b_in_HSE06_percent": -1}}}, "about_the_shells": "No symmetry was imposed on the runs. The approximate point group has those of the crystal's operations that keep the nearby atoms within 0.07 Å (0.2 Å in a flexible network, if its bonds match), and the main spins and their couplings within 15%, in HSE06 or on a mesh if one was run. Spins and tensors are averaged over it, since the supercell and its k-point often have less symmetry than the defect. Where they split like nuclei by more than that, the group found is too low. A shell is the nuclei of one element that lie about as far from the defect's middle and whose principal values match within about 5% of the largest, by symmetry or by chance. Its values are their mean, and its place, neighbours and axis are those of one of them. Only the defect's own atoms, those with the most spin and the most strongly coupled are given, and none that lies nearly as close to the defect's image in the next cell. The values are for one frozen structure, whose spin can be gathered on fewer atoms than ESR finds. A real centre that hops or tunnels between like distortions shows their average, and one on another of the host's sites may differ.", "approximate_point_group": "C1", "shells": [{"nucleus": "³³S", "count": 1, "role": "the defect's own and the one with the most spin in HSE06", "place_Å": "1.67 -0.96 -0.88", "neighbours": "1 Si at 2.09 Å", "spin_on_each_atom": {"HSE06": 0.829, "DD-PBE0": 0.849, "r²SCAN": 0.811, "PBEsol": 0.768}, "spin_in_its_sphere_in_HSE06": {"s": 0.016, "p": 0.514, "d": 0.002}, "isotropic_a_MHz": {"HSE06": 15.7, "DD-PBE0": 21.8, "r²SCAN": 45.4}, "axial_b_MHz": {"HSE06": 83.3, "DD-PBE0": 84.8, "r²SCAN": 81.2, "PBEsol": 77.8}, "principal_values_in_HSE06_MHz": [182, -68.0, -67.2], "axis_of_b_in_HSE06": "0.15 0.67 0.73", "quadrupole_coupling_eQVzz/h_MHz": {"HSE06": -39.4, "DD-PBE0": -40.4, "r²SCAN": -38.1, "PBEsol": -36.3}, "η_in_HSE06": 0.79}, {"nucleus": "¹⁹F", "count": 1, "role": "the defect's own", "place_Å": "-1.67 0.96 0.88", "from_the_nearest_atom_with_the_most_spin_Å": 4.23, "neighbours": "1 Si at 1.60 Å", "spin_on_each_atom": {"HSE06": 0.001, "DD-PBE0": 0.001, "r²SCAN": 0.001, "PBEsol": 0.002}, "spin_in_its_sphere_in_HSE06": {"p": 0.001}, "isotropic_a_MHz": {"HSE06": 1.0, "DD-PBE0": 0.38, "r²SCAN": 2.6, "PBEsol": 2.32}, "core's_part_of_a_in_HSE06_MHz": -0.95, "axial_b_MHz": {"HSE06": 1.8, "DD-PBE0": 1.26, "r²SCAN": 2.66, "PBEsol": 3.89}, "principal_values_in_HSE06_MHz": [4.6, -1.6, 0.01], "axis_of_b_in_HSE06": "0.98 0.20 0.02"}, {"nucleus": "¹⁷O", "count": 1, "place_Å": "0.75 1.00 0.66", "from_the_nearest_atom_with_the_most_spin_Å": 2.65, "neighbours": "2 Si at 1.60 to 1.61 Å", "spin_on_each_atom": {"HSE06": 0.063, "DD-PBE0": 0.056, "r²SCAN": 0.071, "PBEsol": 0.081}, "spin_in_its_sphere_in_HSE06": {"s": 0.006, "p": 0.044}, "isotropic_a_MHz": {"HSE06": -49.0, "DD-PBE0": -48.8, "r²SCAN": -54.7, "PBEsol": -49.9}, "core's_part_of_a_in_HSE06_MHz": 6.71, "axial_b_MHz": {"HSE06": -9.26, "DD-PBE0": -8.18, "r²SCAN": -10.7, "PBEsol": -11.7}, "principal_values_in_HSE06_MHz": [-67.5, -39.9, -39.5], "axis_of_b_in_HSE06": "0.62 -0.61 -0.50", "quadrupole_coupling_eQVzz/h_MHz": {"HSE06": -5.54, "DD-PBE0": -5.69, "r²SCAN": -5.23, "PBEsol": -5.09}, "η_in_HSE06": 0.16}, {"nucleus": "²⁹Si", "count": 1, "place_Å": "2.77 0.19 -2.23", "from_the_nearest_atom_with_the_most_spin_Å": 2.09, "neighbours": "3 O at 1.60 to 1.61 Å and 1 S at 2.09 Å", "spin_on_each_atom": {"HSE06": 0.009, "DD-PBE0": 0.01, "r²SCAN": 0.005, "PBEsol": 0.01}, "spin_in_its_sphere_in_HSE06": {"s": -0.003, "p": -0.005, "d": 0.002}, "isotropic_a_MHz": {"HSE06": 27.4, "DD-PBE0": 28.3, "r²SCAN": 29.8, "PBEsol": 25.7}, "axial_b_MHz": {"HSE06": -0.58, "DD-PBE0": -0.59, "r²SCAN": -0.67, "PBEsol": -0.57}, "principal_values_in_HSE06_MHz": [28.4, 27.6, 26.2], "axis_of_b_in_HSE06": "-0.04 0.68 0.73"}, {"nucleus": "¹⁷O", "count": 1, "place_Å": "1.60 -3.80 -1.37", "from_the_nearest_atom_with_the_most_spin_Å": 2.88, "neighbours": "2 Si at 1.61 to 1.62 Å", "spin_on_each_atom": {"HSE06": 0.026, "DD-PBE0": 0.024, "r²SCAN": 0.029, "PBEsol": 0.033}, "spin_in_its_sphere_in_HSE06": {"s": 0.002, "p": 0.016}, "isotropic_a_MHz": {"HSE06": -14.0, "DD-PBE0": -14.2, "r²SCAN": -16.4, "PBEsol": -13.8}, "core's_part_of_a_in_HSE06_MHz": 2.5, "axial_b_MHz": {"HSE06": -3.56, "DD-PBE0": -3.18, "r²SCAN": -4.24, "PBEsol": -4.58}, "principal_values_in_HSE06_MHz": [-21.2, -10.5, -10.4], "axis_of_b_in_HSE06": "0.06 1.00 0.05", "quadrupole_coupling_eQVzz/h_MHz": {"HSE06": -5.45, "DD-PBE0": -5.56, "r²SCAN": -5.19, "PBEsol": -5.1}, "η_in_HSE06": 0.19}, {"nucleus": "¹⁷O", "count": 1, "place_Å": "2.85 -0.79 -3.51", "from_the_nearest_atom_with_the_most_spin_Å": 2.89, "neighbours": "2 Si at 1.61 to 1.62 Å", "spin_on_each_atom": {"HSE06": 0.033, "DD-PBE0": 0.029, "r²SCAN": 0.038, "PBEsol": 0.044}, "spin_in_its_sphere_in_HSE06": {"s": 0.001, "p": 0.024}, "isotropic_a_MHz": {"HSE06": -9.68, "DD-PBE0": -10.6, "r²SCAN": -11.3, "PBEsol": -7.82}, "core's_part_of_a_in_HSE06_MHz": 4.13, "axial_b_MHz": {"HSE06": -5.38, "DD-PBE0": -4.73, "r²SCAN": -6.43, "PBEsol": -6.97}, "principal_values_in_HSE06_MHz": [-20.5, -4.31, -4.28], "axis_of_b_in_HSE06": "-0.55 -0.39 0.74", "quadrupole_coupling_eQVzz/h_MHz": {"HSE06": -4.99, "DD-PBE0": -5.12, "r²SCAN": -4.71, "PBEsol": -4.62}, "η_in_HSE06": 0.18}, {"nucleus": "¹⁷O", "count": 1, "place_Å": "-0.33 -2.63 -2.71", "from_the_nearest_atom_with_the_most_spin_Å": 3.19, "neighbours": "2 Si at 1.61 to 1.62 Å", "spin_on_each_atom": {"HSE06": 0.013, "DD-PBE0": 0.013, "r²SCAN": 0.014, "PBEsol": 0.015}, "spin_in_its_sphere_in_HSE06": {"s": 0.001, "p": 0.006}, "isotropic_a_MHz": {"HSE06": -5.96, "DD-PBE0": -6.05, "r²SCAN": -7.03, "PBEsol": -5.6}, "core's_part_of_a_in_HSE06_MHz": 0.96, "axial_b_MHz": {"HSE06": -1.54, "DD-PBE0": -1.43, "r²SCAN": -1.78, "PBEsol": -1.79}, "principal_values_in_HSE06_MHz": [-9.03, -4.43, -4.4], "axis_of_b_in_HSE06": "0.61 0.65 0.45", "quadrupole_coupling_eQVzz/h_MHz": {"HSE06": -5.45, "DD-PBE0": -5.55, "r²SCAN": -5.2, "PBEsol": -5.17}, "η_in_HSE06": 0.21}, {"nucleus": "¹⁷O", "count": 1, "place_Å": "2.76 -0.92 2.19", "from_the_nearest_atom_with_the_most_spin_Å": 3.26, "neighbours": "2 Si at 1.61 Å", "spin_on_each_atom": {"HSE06": 0.008, "DD-PBE0": 0.008, "r²SCAN": 0.009, "PBEsol": 0.009}, "spin_in_its_sphere_in_HSE06": {"p": 0.004}, "isotropic_a_MHz": {"HSE06": -3.38, "DD-PBE0": -3.44, "r²SCAN": -3.91, "PBEsol": -3.2}, "core's_part_of_a_in_HSE06_MHz": 0.63, "axial_b_MHz": {"HSE06": -1.08, "DD-PBE0": -1.0, "r²SCAN": -1.24, "PBEsol": -1.28}, "principal_values_in_HSE06_MHz": [-5.53, -2.31, -2.29], "axis_of_b_in_HSE06": "0.39 -0.20 0.90", "quadrupole_coupling_eQVzz/h_MHz": {"HSE06": -5.5, "DD-PBE0": -5.59, "r²SCAN": -5.24, "PBEsol": -5.21}, "η_in_HSE06": 0.17}], "agreement_between_methods": {"about": "Each is against HSE06. The overlap is 1 − Σ|s − s′|/Σ(|s| + |s′|) over all atoms, and is 1 where their spins are the same. The counts and the mean are over the shells above that have a principal value of 5 MHz or more in HSE06, and the mean is of the changes' sizes, in the principal value whose axis lies nearest to that of HSE06's largest.", "DD-PBE0": {"overlap_of_the_atoms'_spins": 0.98, "shells_with_the_same_sign_of_a": "7 of 7", "same_strongest_shell": true, "mean_change_in_the_largest_principal_value_percent": 3}, "r²SCAN": {"overlap_of_the_atoms'_spins": 0.98, "shells_with_the_same_sign_of_a": "7 of 7", "same_strongest_shell": true, "mean_change_in_the_largest_principal_value_percent": 15}, "PBEsol": {"overlap_of_the_atoms'_spins": 0.94, "shells_with_the_same_sign_of_a": "7 of 7", "same_strongest_shell": true, "mean_change_in_the_largest_principal_value_percent": 6}}, "host_crystal": {"space_group": "P3_221", "primitive_cell_Å": ["4.9192 0.0000 0.0000", "-2.4596 4.2602 0.0000", "0.0000 0.0000 5.4160"], "supercell_matrix": [[-2, 1, 0], [-2, -3, 0], [2, 1, 2]], "nearest_image_Å": 13}, "run_times": ["a rough start in PBEsol or PBEsol+U, an HSE06 relaxation, and the couplings in HSE06 and then in the three other methods, in VASP (145 atoms): 2,888 s on 16 vCPUs (AMD EPYC)."]}